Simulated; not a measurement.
{"formula": "YCu2As2", "space_group": "P-3m1", "property": "relaxed structure and formation energy", "method": {"name": "r²SCAN", "program": "dft", "known_error": "On compounds other than oxides and halides in our tests, it missed measured formation enthalpies by 0.06 eV per atom and volumes by 1.6% on average. Its competing phases and elements may have used any of our builds. Put on one zero, their energies agreed within 0.13 meV per atom in nine of ten, but about one magnetic run in fifty ended in another state."}, "notes": ["A learned potential took the relaxation's first steps, and DFT finished it. No distortion of lower symmetry was looked for, except any that an order of spins or orbitals brings, so the crystal may be unstable against one.", "The hull is built from a list of measured and predicted phases of these elements, in the same method. Most of those were relaxed by a learned potential and then loosely by DFT, which in a few left the potential's cell as it was.", "In our tests the cohesive energies of 22 transition metals missed by 0.4 eV per atom on average, and a compound carries its elements' errors in proportion.", "The states at the Fermi level are averaged over about 0.1 eV.", "The formation energy is relative to hcp Y (ferromagnetic in r²SCAN, unlike the real metal; the moments lower that metal by about 40 meV per Y atom), fcc Cu and black As (not its usual form).", "Our list of phases has no other structure of this formula, so none was compared."], "values": {"formation_energy_eV_per_atom": -0.719, "energy_above_hull_meV_per_atom": 27, "cohesive_energy_eV_per_atom": 4.25, "band_gap_eV": 0.0, "states_at_fermi_level_per_eV_per_atom": 0.44, "unenhanced_sommerfeld_coefficient_mJ_per_K2_per_mol_of_atoms": 1.03, "density_g_per_cm3": 6.54, "volume_Å3_per_atom": 18.58, "magnetic_order": "none", "dimensions_of_bonding": 3, "is_polar": false, "nearest_neighbours_Å": {"Cu–As": 2.42, "Y–As": 2.9}, "neighbours": {"Y": "6 As at 2.90 Å and 6 Cu at 3.32 Å [YAs₆ octahedron]", "Cu": "4 As (3 at 2.42 and 1 at 2.47 Å), 3 Cu at 2.97 Å and 3 Y at 3.32 Å [CuAs₄ tetrahedron, angles 105 to 113°]", "As": "4 Cu (3 at 2.42 and 1 at 2.47 Å) and 3 Y at 2.90 Å"}, "lowest_mixture_of_other_formulas": [{"formula": "YCuAs2", "space_group": "P4/nmm", "share_of_atoms": 0.8, "formation_energy_eV_per_atom": -0.933, "structure_is_from": "the Materials Project"}, {"formula": "Cu", "share_of_atoms": 0.2}], "energy_above_that_mixture_meV_per_atom": 27}, "structure": {"cell": {"a": 4.049, "c": 6.544}, "sites": [["Y", "1a", 0, 0, 0], ["Cu", "2d", "1/3", "2/3", 0.36], ["As", "2d", "1/3", "2/3", 0.7368]], "relaxed_in": "r²SCAN", "before_relaxation": {"source": "a calculated one from the Alexandria database", "space_group": "P-3m1", "cell": {"a": 4.093, "c": 6.537}, "sites": [["Y", "1a", 0, 0, 0], ["Cu", "2d", "1/3", "2/3", 0.355], ["As", "2d", "1/3", "2/3", 0.7371]]}}, "notes_on_the_results": {"notes": ["Through its 6 As, Y shares edges with 6 Y and 6 Cu, and corners with 12 Cu. Through its 4 As, Cu shares edges with 3 Y and 3 Cu, and corners with 6 Y and 6 Cu (Cu–As–Cu 113°).", "No lower state came from starting with parallel spins."]}, "run_times": {"relaxation_and_ground_state": ["The learned potential PET-MAD, first guess at the structure, which DFT may not use (5 atoms): 17 s on 4 vCPUs (AMD EPYC).", "r²SCAN single point, 5 runs (5 atoms): from 6 s (144 k-points, spin-polarised) to 13 s (1,176 k-points) on 4 vCPUs (AMD EPYC), summing to 44 s.", "r²SCAN relaxation (5 atoms, 450 k-points, 6 steps): 13 s on 4 vCPUs (AMD EPYC).", "r²SCAN single point with band energies (5 atoms, 576 k-points, bands at 274 k-points): 11 s on 4 vCPUs (AMD EPYC).", "Together these used 5.7 vCPU-minutes."]}}